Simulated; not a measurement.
{"formula": "TiCr2", "space_group": "P6_3/mmc", "property": "relaxed structure and ground state", "method": {"name": "r²SCAN+D4", "program": "dft", "in_general": "The crystal is relaxed with density functional theory in a plane-wave PAW code, using r²SCAN+D4, with spin. That is r²SCAN, a meta-GGA functional, with the D4 correction for dispersion forces. DFT starts from a learned potential's guess (PET-MAD or PET-OMat) where that lies near the starting structure, and from the starting structure too where the guess goes far. A few collinear magnetic orders are tried wherever a moment survives, and the relaxation keeps the starting symmetry unless such an order lowers it. All this is at 0 K, for perfectly ordered crystals, without zero-point energy, spin–orbit coupling or a Hubbard U. D4 adds an attraction between pairs of atoms, whose strength goes by their elements, their numbers of neighbours and their estimated charges, and a term for triples. For many elements the pairs' strength can change abruptly with the number of neighbours, which put steps of up to 40 meV per atom in the energies of their measured crystals as we scaled the cells. Such steps turned up with Be, Na, Mg, K, Ca, Cr, Mn, Fe, Co, Ni, Rb, Sr, Tc, Ru, Pd, In, Sn, Cs, Ba, Eu, Re, Os, Tl and Pb, though seldom with some of them. Smaller ones, of up to about 7 meV per atom, also turned up with some of the other elements, most often Mo and W.", "caveats": ["r²SCAN puts the magnetic metals Cr, Fe and Co too low in energy beside many of their compounds, so one that has been made can seem unstable, most of all where that element is among its competing phases. In our tests, the formation energies of CoSb, Co₂P, Zr₂Co, HfCo₂, FeGe, FeSi and Cr₃Si lay about 0.1 to 0.2 eV per atom above measured ones, but those of Pt's alloys with Cr or Fe (CrPt₃, FePt, FePt₃ and Fe₃Pt) lay about as far below."]}, "notes": ["r²SCAN puts the magnetic metals Cr, Fe and Co too low in energy beside many of their compounds, so one that has been made can seem unstable, most of all where that element is among its competing phases. In our tests, the formation energies of CoSb, Co₂P, Zr₂Co, HfCo₂, FeGe, FeSi and Cr₃Si lay about 0.1 to 0.2 eV per atom above measured ones, but those of Pt's alloys with Cr or Fe (CrPt₃, FePt, FePt₃ and Fe₃Pt) lay about as far below.", "The dispersion term of r²SCAN+D4 can change abruptly with an atom's number of neighbours. As we scaled measured crystals' cells, this put steps of up to 41 meV per atom in the energies of some with Cr. We didn't check this crystal or its elements' references for such a step. One could make its cell and energy wrong."], "values": {"volume_Å3_per_atom": 13.17, "density_g_per_cm3": 6.38, "formation_energy_eV_per_atom": 0.1, "band_gap_eV": 0.0, "magnetic_order": "none"}, "structure": {"cell": {"a": 4.847, "c": 7.768}, "sites": [["Ti", "4f", "1/3", "2/3", 0.0604], ["Cr", "2a", 0, 0, 0], ["Cr", "6h", 0.8301, 0.6602, 0.25]], "relaxed_in": "r²SCAN+D4", "starting_structure": "a measured one from the Crystallography Open Database", "before_relaxation": {"space_group": "P6_3/mmc", "cell": {"a": 4.932, "c": 8.005}, "sites": [["Ti", "4f", "1/3", "2/3", 0.0625], ["Cr", "2a", 0, 0, 0], ["Cr", "6h", 0.833, 0.666, 0.25]]}}, "measured": ["Measured at an unlisted temperature: a = 4.932 Å and c = 8.005 Å (Dopovidi Akademii Nauk Ukrains'koi RSR, Seriya A: Fiziko-Tekhnichni ta Matematichni Nauki, page 837, 1970; COD 1525361). The relaxed volume is 6.3% smaller. In the measured cell, the relaxed fractional coordinates put every atom within 0.03 Å of its measured place."], "notes_on_the_results": {"notes": ["Relaxed TiCr₂: space group P6_3/mmc, 12 atoms in the primitive cell, 13.17 Å³ per atom, 6.38 g/cm³", "Neighbours: Ti has 12 Cr (3 at 2.77 and 9 at 2.84 Å) and 4 Ti at 2.95 Å. Cr1 has 6 Cr at 2.41 Å and 6 Ti at 2.84 Å [icosahedron]. Cr2 has 6 Cr (2 at 2.38, 2 at 2.41 and 2 at 2.47 Å) and 6 Ti (2 at 2.77 and 4 at 2.84 Å) [icosahedron].", "Formation energy: 0.100 eV per atom, from ω-Ti (space group P6/mmm; r²SCAN+D4 puts this form 18 meV per atom lower than hcp Ti) and antiferromagnetic bcc Cr (space group Im-3m).", "Magnetism: no moments. No lower state came from starting with parallel or opposed spins.", "Band gap (r²SCAN+D4): none, so it is a metal. The density of states at the Fermi level, averaged over about 0.1 eV, is 0.53 per eV per atom."]}, "run_times": {"this_calculation": ["r²SCAN+D4 single point, 11 runs (12 atoms): from 8 s (320 k-points, light settings) to 31 s (320 k-points, spin-polarised, light settings) on 4 vCPUs (AMD EPYC), summing to 2.9 min.", "r²SCAN+D4 single point, 14 runs (spin-polarised, light settings): from 7 s (12 atoms, 320 k-points) to 88 s (24 atoms, 160 k-points) on 16 vCPUs, summing to 7.6 min.", "r²SCAN+D4 relaxation, 6 runs: from 5 s (12 atoms, 320 k-points, 5 steps) to 67 s (24 atoms, 120 k-points, spin-polarised, 8 steps) on 16 vCPUs, summing to 3.2 min.", "r²SCAN+D4 single point, 3 runs (12 atoms, spin-polarised, light settings): from 63 s to 6.1 min (both of those: 245 k-points) on 4 vCPUs (AMD EPYC), summing to 8.3 min.", "r²SCAN+D4 single point (24 atoms, 120 k-points, spin-polarised, light settings): 31 s on 16 vCPUs (AMD EPYC).", "r²SCAN+D4 single point with band energies (12 atoms, 320 k-points, bands at 138 k-points): 12 s on 16 vCPUs (AMD EPYC).", "Together these used 3.8 vCPU-hours."]}}